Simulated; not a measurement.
{"formula": "Rh3PdGe4", "space_group": "Pm", "property": "orbital make-up of the electronic states", "method": {"name": "r²SCAN, with Löwdin's projections of the states", "program": "our DFT code", "known_error": "In our tests on 61 crystals, our DFT code and VASP agreed within 0.05 eV on a centre and 1 point on a share nine times in ten, but another choice of orbitals often changes a share by 10 to 60% of itself, and typically moves a centre by 0.1 eV, or by 0.3 for an early metal's d and 0.7 for a metal's p."}, "notes": ["Our DFT code projects the states on free atoms' orbitals, made orthogonal by Löwdin's method, and our own script averages over energy, so counts and shares are approximate.", "A shell's centre is the mean energy of the middle 80% of its filled states, over all its element's atoms, and its marks are the means around their 10% and 90% points. Its count includes its share of the bonds, so a formally empty shell has one too.", "Energies are from the Fermi level, and states are counted down to −12 eV, or −17 for Ge 4s and Ge 4p. A shell may have gaps between its marks, so its centre is a mean and needn't be a level. Weight in a distant band can pull a mark far out, and the centre too.", "Densities of states are of both spins, and are converged to about 5%, except beside narrow peaks and in dips. Those at the Fermi level are averaged over about 0.1 eV, so beside a steep edge they take in its tail.", "The rest of the states lies in shells that aren't named, such as most elements' outer s, or in no orbital, as between the atoms. Most metals' empty p shells aren't projected on, so their neighbours' counts and shares take in part of that weight."], "values": {"filled_shells": {"Rh 4d": {"electrons_per_atom": 8.4, "centre_eV": -2.79, "lower_mark_eV": -5.3, "upper_mark_eV": -1.0}, "Pd 4d": {"electrons_per_atom": 9.2, "centre_eV": -3.71, "lower_mark_eV": -5.6, "upper_mark_eV": -1.8}, "Ge 4s": {"electrons_per_atom": 1.4, "centre_eV": -8.97, "lower_mark_eV": -11.0, "upper_mark_eV": -3.6}, "Ge 4p": {"electrons_per_atom": 2.6, "centre_eV": -3.73, "lower_mark_eV": -7.2, "upper_mark_eV": -0.8}}, "states_at_the_fermi_level_per_eV_per_atom": 0.27, "mean_states_per_eV_per_atom_in_ranges_from_the_fermi_level": {"−1.5 to 0 eV": 0.65, "−0.3 to 0 eV": 0.33, "0 to 0.3 eV": 0.2, "0 to 1.5 eV": 0.28}, "shares_at_the_fermi_level_percent": {"Rh 4d": 45, "Ge 4p": 40, "Ge 4s": 5, "Pd 4d": 5, "the rest": 5}, "states_at_the_fermi_level_per_eV_per_atom_of_its_element": {"Rh 4d": 0.32, "Pd 4d": 0.1, "Ge 4s": 0.026, "Ge 4p": 0.21}}, "structure": {"cell": {"a": 5.614, "b": 3.434, "c": 6.375, "beta": 90.32}, "sites": [["Rh", "1a", 0, 0, 0], ["Rh", "1a", 0.5004, 0, 0.0935], ["Rh", "1b", 0.0043, 0.5, 0.5977], ["Pd", "1b", 0.5057, 0.5, 0.4967], ["Ge", "1a", 0.3051, 0, 0.731], ["Ge", "1a", 0.8222, 0, 0.3648], ["Ge", "1b", 0.189, 0.5, 0.2236], ["Ge", "1b", 0.6984, 0.5, 0.8749]], "relaxed_in": "r²SCAN", "starting_structure": "a calculated one from the Open Quantum Materials Database"}, "ground_state": {"method": "r²SCAN", "program": "our DFT code", "energy_above_hull_meV_per_atom": 0, "magnetic_order": "none"}, "notes_on_the_results": {"notes": ["Within 1.5 eV of the Fermi level the density of states, per eV and atom and averaged over about 0.1 eV, is highest (1.28) at −1.40 eV. Within 1.5 eV of the Fermi level it is lowest (0.17) at +0.25 eV."]}, "run_times": {"this_property": ["Our DFT code, r²SCAN single point with density of states (8 atoms, 420 k-points, 2,508-point k-mesh for the density of states): 67 s on 16 vCPUs (AMD EPYC)."]}}